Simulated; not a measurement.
{"formula": "Rb2PbNp2Se6", "space_group": "C2/m", "property": "electric field gradients and quadrupole couplings", "method": {"name": "r²SCAN+rVV10", "program": "dft", "known_error": "In our tests on 74 crystals, none a known magnet or with a U, 83 quadrupole couplings lay typically 10% from the measured ones, but small ones can be far off, and in four salts with nearly degenerate d orbitals Fe's Mössbauer splittings were mostly 1.6 to 3 times too large."}, "notes": ["The gradients are for atoms at rest. Vzz is the tensor's principal value of largest size. A coupling is the size of eQVzz/h, for the isotope's tabulated quadrupole moment Q (Stone, IAEA, INDC(NDS)-0833, 2021). A site's number counts its element's sites in the structure's order.", "Spin–orbit coupling is left out, which can move the gradients at and beside Pb and Np. In our tests it moved some heavy elements' by next to nothing, and Bi's in Bi₂Se₃ by over half.", "We haven't compared a gradient at Pb with measurement, so the known error doesn't cover it.", "The gradients are those of the magnetic state, whose order, uneven filling of the orbitals or slight distortion can give a site a gradient or an asymmetry that the structure's symmetry forbids. Where it makes a site's atoms differ, the largest is given. An NQR line leaves out the hyperfine field of that order, which would split it.", "The remaining notes are on the crystal's structure and ground state.", "A partly filled 5f shell has several states in r²SCAN, and a calculation can end in one that is up to 0.1 eV per atom above the lowest, with another gap and another ranking of the magnetic orders.", "The ground state's moments on neptunium are the spins alone, without the orbital moments that spin–orbit coupling brings. The real moments on neptunium, and their order, may be quite different, or they may vanish.", "r²SCAN puts the filled 5f levels of neptunium too high and the empty ones too low, so the real gap may be much wider than r²SCAN's.", "r²SCAN+rVV10 can choose the wrong magnetic order, or give one to a crystal that really has none."], "caution": "The crystal's structure or ground state is in some doubt; see the notes after the results.", "values": {"sites": {"Rb": {"Vzz_1e21_V_per_m2": -3.75, "asymmetry": 0.49, "Vzz_axis": "at 42° to its shortest bond (to Se)", "isotope": "87Rb", "quadrupole_coupling_size_MHz": 12.1, "highest_NQR_line_MHz": 6.3}, "Pb": {"Vzz_1e21_V_per_m2": -3.31, "asymmetry": 0.19}, "Np": {"Vzz_1e21_V_per_m2": null}, "Se1": {"Vzz_1e21_V_per_m2": 5.87, "asymmetry": 0.26}, "Se2": {"Vzz_1e21_V_per_m2": 5.96, "asymmetry": 0.29}}}, "structure": {"cell": {"a": 7.333, "b": 12.798, "c": 8.271, "beta": 105.87}, "sites": [["Rb", "4g", 0, 0.1573, 0], ["Pb", "2c", 0, 0, 0.5], ["Np", "4h", 0, 0.3341, 0.5], ["Se", "4i", 0.2986, 0, 0.3012], ["Se", "8j", 0.2383, 0.1794, 0.6962]], "relaxed_in": "r²SCAN+rVV10", "starting_structure": "a calculated one from the Alexandria database"}, "ground_state": {"method": "r²SCAN+rVV10", "program": "dft", "energy_above_hull_meV_per_atom": 0, "magnetic_order": "antiferromagnetic"}, "notes_on_the_results": {"notes": ["In 10²¹ V/m², Vzz comes out as +7.8 (asymmetry 0.19) at Np. That isn't given as a value, since the f shell may be partly filled, and this calculation can't be relied on for which of its orbitals are filled.", "The remaining notes are on the crystal's structure and ground state.", "The ground state's band edges weren't searched for again with spin–orbit coupling, so its gap with that may be too wide."]}, "run_times": {"this_property": ["r²SCAN+rVV10 single point with electric field gradients (22 atoms, 60 k-points, spin-polarised): 5.1 min on 16 vCPUs (Intel Xeon)."]}}